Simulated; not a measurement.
{"formula": "CdSbSe2Cl", "space_group": "C2/m", "property": "band gap", "method": {"name": "HSE06, without phonons or spin–orbit coupling, but for the values that name the coupling", "program": "dft", "known_error": "In our tests on 150 semiconductors to which it gave 1 to 4 eV, HSE06 missed the measured gap by 0.3 eV on average, and was up to about 1 eV too narrow in ionic ones."}, "notes": ["The change that spin–orbit coupling makes to the gap is from HSE06 made self-consistent with it.", "In our tests on 16 gaps under 4 eV, HSE06 with the coupling was 0.2 eV narrower than measured on average, and it can be 1 eV narrower in an ionic crystal.", "Coordinates of k are in the reciprocal axes of the conventional cell."], "values": {"band_gap_eV": 1.85, "gap_type": "direct", "valence_top_at": "zone-boundary point k = (1, 0, 0)", "conduction_bottom_at": "zone-boundary point k = (1, 0, 0)", "least_direct_gap_eV": 1.85, "band_gap_with_spin_orbit_eV": 1.78, "least_direct_gap_with_spin_orbit_eV": 1.78}, "structure": {"cell": {"a": 13.297, "b": 4.001, "c": 9.854, "beta": 92.56}, "sites": [["Cd", "2a", 0, 0, 0], ["Cd", "2c", 0, 0, 0.5], ["Sb", "4i", 0.2768, 0, 0.3055], ["Se", "4i", 0.0906, 0, 0.7517], ["Se", "4i", 0.3571, 0, 0.5542], ["Cl", "4i", 0.3795, 0, 0.917]], "relaxed_in": "r²SCAN+rVV10", "starting_structure": "a calculated one, made by putting other elements into a structure from the Materials Project or the Crystallography Open Database and relaxing it with the learned potential PET-OMat"}, "ground_state": {"method": "r²SCAN+rVV10", "program": "dft", "energy_above_hull_meV_per_atom": 12, "band_gap_eV": 1.47, "band_gap_with_spin_orbit_eV": 1.41, "magnetic_order": "none"}, "run_times": {"this_property": ["HSE06 single point with band energies (10 atoms, 60 k-points, bands at 7 k-points): 39 s on 16 vCPUs (Intel Xeon).", "HSE06 single point (10 atoms, 16 k-points): 9 s on 16 vCPUs (Intel Xeon).", "HSE06+SOC single point (10 atoms, 16 k-points): 88 s on 16 vCPUs (Intel Xeon).", "Together these used 36 vCPU-minutes."]}}